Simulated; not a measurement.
{"formula": "Ba3Er2P4S16", "space_group": "Pbcn", "property": "relaxed structure and ground state", "method": {"name": "PBE", "program": "VASP 6.6.1", "in_general": "The crystal is relaxed with density functional theory in VASP, a plane-wave PAW code, using PBE, a GGA functional, with spin. DFT starts from a learned potential's guess (PET-MAD or PET-OMat) where that lies near the starting structure, and from the starting structure too where the guess goes far. A few collinear magnetic orders are tried wherever a moment survives, and the relaxation keeps the starting symmetry unless such an order lowers it. All this is at 0 K, for perfectly ordered crystals, without zero-point energy, spin–orbit coupling, a Hubbard U or long-range dispersion forces. VASP gives the energies, forces and stresses, and our own optimiser moves the atoms and the cell, with the stress corrected for the finite cutoff.", "caveats": ["Holding 4f in the core can leave false steps in formation energy against La and Lu, which keep it in the valence. We haven't measured them in PBE. A frozen 4f shell overstates the lanthanides' contraction. In our r²SCAN tests against measured cells, insulators' volumes were typically 2% too large with Pr or Nd and 1 to 2% too small with Dy to Tm, against 0.5% too large with Y, La or Lu.", "Our PAW files hold the 4f electrons of Er in the core, as those of a trivalent ion, so its 4f moments and levels are left out unless a method treats that shell by name."]}, "notes": ["Er is calculated as trivalent, with its 4f electrons held in the core, so their moment and levels are left out.", "Holding 4f in the core can leave false steps in formation energy against La and Lu, which keep it in the valence. We haven't measured them in PBE. A frozen 4f shell overstates the lanthanides' contraction. In our r²SCAN tests against measured cells, insulators' volumes were typically 2% too large with Pr or Nd and 1 to 2% too small with Dy to Tm, against 0.5% too large with Y, La or Lu."], "structure": {"cell": {"a": 19.385, "b": 10.406, "c": 12.734}, "sites": [["Ba", "4c", 0, 0.1142, 0.25], ["Ba", "8d", 0.2262, 0.2084, 0.6035], ["Er", "8d", 0.0729, 0.3734, 0.8871], ["P", "8d", 0.1019, 0.4948, 0.1402], ["P", "8d", 0.1311, 0.0666, 0.95], ["S", "8d", 0.0161, 0.3877, 0.098], ["S", "8d", 0.032, 0.1235, 0.9144], ["S", "8d", 0.0677, 0.3213, 0.6707], ["S", "8d", 0.1481, 0.072, 0.1109], ["S", "8d", 0.1498, 0.1109, 0.3911], ["S", "8d", 0.1508, 0.4341, 0.2705], ["S", "8d", 0.1663, 0.4953, 0.5136], ["S", "8d", 0.1906, 0.2134, 0.8841]], "relaxed_in": "PBE", "starting_structure": "a measured one from the Crystallography Open Database", "before_relaxation": {"space_group": "Pbcn", "cell": {"a": 19.078, "b": 10.241, "c": 12.568}, "sites": [["Ba", "4c", 0, 0.1194, 0.25], ["Ba", "8d", 0.2274, 0.2111, 0.6118], ["Er", "8d", 0.0734, 0.3715, 0.8872], ["P", "8d", 0.1023, 0.4947, 0.1401], ["P", "8d", 0.1311, 0.062, 0.9516], ["S", "8d", 0.0155, 0.3874, 0.0987], ["S", "8d", 0.0315, 0.1196, 0.9151], ["S", "8d", 0.0689, 0.3196, 0.6696], ["S", "8d", 0.1469, 0.0697, 0.1135], ["S", "8d", 0.15, 0.1176, 0.3943], ["S", "8d", 0.1518, 0.4326, 0.2702], ["S", "8d", 0.1676, 0.4948, 0.5137], ["S", "8d", 0.192, 0.2083, 0.8853]]}}, "values": {"volume_Å3_per_atom": 25.69, "density_g_per_cm3": 3.58, "formation_energy_eV_per_atom": -1.183, "band_gap_eV": 2.38, "least_direct_gap_eV": 2.4, "magnetic_order_without_4f_moments": "none"}, "measured": ["The calculation began from the structure of COD 4000671 (Klawitter et al., Chemistry of Materials, 2005, doi:10.1021/cm051860n)."], "notes_on_the_results": {"notes": ["Relaxed Ba₃Er₂P₄S₁₆: space group Pbcn, 100 atoms in the primitive cell, 25.69 Å³ per atom, 3.58 g/cm³", "Neighbours: Ba1 has 8 S at 3.30 to 3.46 Å [distorted BaS₈ cube]. Ba2 has 9 S at 3.25 to 3.64 Å. Er has 8 S at 2.74 to 3.03 Å. P1 and P2 have 4 S at 2.01 to 2.09 Å. S1 and S3 have 1 P at 2.06 to 2.07 Å, 2 Er at 2.81 to 3.03 Å and 1 Ba at 3.40 to 3.46 Å. S2 and S6 have 1 P at 2.01 to 2.06 Å, 1 Er at 2.74 to 2.91 Å and 1 Ba at 3.30 to 3.52 Å. S4 has 1 P at 2.08 Å and 3 Ba (1 at 3.29, 1 at 3.34 and 1 at 3.40 Å). S5 has 1 P at 2.03 Å and 2 Ba at 3.25 and 3.42 Å. S7 and S8 have 1 P at 2.04 to 2.09 Å, 1 Er at 2.78 to 2.83 Å and 2 Ba at 3.25 to 3.64 Å. The shortest Ba–P distance is 3.93 Å.", "Formation energy: −1.183 eV per atom, from bcc Ba (space group Im-3m), hcp Er (space group P6_3/mmc), black P (space group Cmce; measured enthalpies usually start from red P or else from white P, which lies higher) and orthorhombic S₈ (space group Fddd).", "Magnetism: no moments survive from a start with parallel spins. Er's 4f moment is left out, since its 4f electrons are held in the core.", "Band gap (PBE): 2.38 eV, indirect, from Γ to a point near k = (0.08, 0.33, 0.22). At their nearest, the two edges' k-points lie 0.23 Å⁻¹ apart. The least direct gap is 2.40 eV, at a point near k = (0, 0, 0.17). Here k is in the reciprocal axes of the conventional cell."]}, "run_times": {"this_calculation": ["The learned potential PET-OMat, first guess at the structure, which DFT may not use (100 atoms): 16 s on 4 vCPUs (AMD EPYC).", "VASP, PBE single point, 2 runs (100 atoms): 31 min (4 k-points, spin-polarised, light settings) and 35 min (12 k-points) on 32 vCPUs (AMD EPYC).", "The learned potential PET-OMat, finite-difference Hessian to precondition DFT's relaxation (100 atoms): 41 s on 4 vCPUs (AMD EPYC).", "VASP, PBE relaxation (100 atoms, 4 k-points, 4 steps): 68 min on 32 vCPUs (AMD EPYC).", "VASP, PBE single point with band energies (100 atoms, 4 k-points, bands at 73 k-points): 5.5 h on 32 vCPUs (AMD EPYC).", "Together these used 248 vCPU-hours."]}}